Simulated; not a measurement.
{"formula": "Ag6ZnAl", "space_group": "P-6m2", "property": "plasma frequency and Fermi velocity", "method": {"name": "r²SCAN", "program": "The DFT code and BoltzTraP2 26.3.1", "known_error": "In our tests on 28 metals, its plasma frequencies missed the measured ones by 13% in the median and were mostly too high, most of all in the magnets Fe and FeSn, at 1.7 and 2.6 times the measured."}, "notes": ["BoltzTraP2 interpolated the bands from 840 irreducible k-points. The sums over the Fermi surface are at 300 K, without spin–orbit coupling. The plasma frequency is Drude's, unscreened. All electrons are taken to have one mean free path λ, which isn't calculated. Correlations that make electrons heavier are left out."], "structure": {"cell": {"a": 5.718, "c": 4.67}, "sites": [["Ag", "3j", 0.4979, 0.5021, 0], ["Ag", "3k", 0.835, 0.165, 0.5], ["Zn", "1a", 0, 0, 0], ["Al", "1d", "1/3", "2/3", 0.5]], "relaxed_in": "r²SCAN", "starting_structure": "a calculated one from the Open Quantum Materials Database"}, "values": {"plasma_frequency_eV": 7.29, "rms_fermi_velocity_1e5_m_per_s": 11.1, "resistivity_times_mean_free_path_1e-16_ohm_m2": 11.0, "lowest_plasma_frequency_eV": 6.74, "highest_plasma_frequency_eV": 8.3, "resistivity_times_mean_free_path_along_best_axis_1e-16_ohm_m2": 8.55, "resistivity_times_mean_free_path_along_worst_axis_1e-16_ohm_m2": 12.8}, "ground_state": {"method": "r²SCAN", "program": "dft", "energy_above_hull_meV_per_atom": 31, "magnetic_order": "none"}, "notes_on_the_results": {"notes": ["The plasma frequency is 6.74 eV in the ab plane and 8.30 along c, with a root mean square of 7.29. On their own k-mesh, these sums have 0.27 states per eV and atom at the Fermi level.", "The resistivity times λ is 12.8 × 10⁻¹⁶ Ω m² in the ab plane and 8.55 along c, with a harmonic mean of 11.0."]}, "run_times": {"this_property": ["r²SCAN single point with band energies, 2 runs (8 atoms, 441 k-points): 24 s (bands at 60 k-points) and 33 s (bands at 152 k-points) on 4 vCPUs (AMD EPYC).", "r²SCAN single point with band energies, 5 runs (8 atoms, 441 k-points): from 13 s (bands at 330 k-points) to 26 s (bands at 840 k-points) on 16 vCPUs (AMD EPYC), summing to 89 s.", "BoltzTraP2, band interpolation and Boltzmann transport, 4 runs (8 atoms, 5 bands): from 10 s (60 irreducible k-points) to 17 s (840 irreducible k-points) on 4 vCPUs (Intel Xeon), summing to 49 s.", "Together these used 31 vCPU-minutes."]}}